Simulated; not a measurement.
{"formula": "PdSn2", "space_group": "I4_1/acd", "property": "surface energy and work function", "of": {"face": "(0 0 1)", "terminations": ["half a plane of Pd, with 2 Sn at 1.44 Å beneath it as cut", "half a plane of Pd, with 2 Sn at 1.63 Å beneath it as cut"]}, "method": {"name": "r²SCAN on a slab", "program": "dft", "known_error": "In our r²SCAN tests, work functions were 0.2 eV too low on average and up to 0.7 (37 faces of 16 crystals), and five elements' mean surface energies within 21% of measurement; compounds' are untested."}, "notes": ["The surface stress is rough: in our test on one face of a metal, it went from 0.8 to 1.9 N/m with the mesh and the thickness.", "The cut leaves half of one plane on each side, and a face that ends in a whole plane can have very different values.", "The cut breaks 18.8 Pd–Sn (2.83 to 2.85 Å), 9.4 Sn–Sn (3.18 Å) and 2.3 Pd–Pd (2.87 Å) bonds per nm², for the two new faces together.", "The slab's two sides differ, so its energy and stress are their means, and any pair of numbers is in the order of the terminations.", "The slab is bare and stoichiometric. A learned potential (PET-OMat) chose its cut and starting positions, from which r²SCAN relaxed it, with its middle held. A reconstruction may have been missed, and no other thickness was tried.", "The values leave out spin–orbit coupling.", "The remaining notes are on the crystal's structure and ground state.", "A real form can lie above another if it is made at high pressure or temperature. DFT can also misrank two forms, as r²SCAN puts rutile above anatase, and hcp Co above bcc."], "structure": {"origin_choice": 2, "cell": {"a": 6.531, "c": 24.566}, "sites": [["Pd", "16d", 0, 0.25, 0.3166], ["Sn", "16e", 0.2508, 0, 0.25], ["Sn", "16f", 0.159, 0.409, 0.125]], "relaxed_in": "r²SCAN", "starting_structure": "a measured one from the Crystallography Open Database", "slab": {"atoms": 24, "thickness_A": 12.3, "surface_cell": {"a": 6.53, "b": 6.53, "gamma": 90.0}}}, "values": {"mean_surface_energy_J_per_m2": 0.8, "work_function_eV": [4.18, 4.45], "mean_tensile_surface_stress_averaged_over_directions_N_per_m": 0.8, "outer_atoms_move_out_from_slab_middle_A": [{"Pd": -0.36}, {"Pd": -0.62}]}, "ground_state": {"method": "r²SCAN", "program": "dft", "energy_above_hull_meV_per_atom": 7, "magnetic_order": "none"}, "notes_on_the_results": {"notes": ["Another cut of this face gives 0.8 J/m², as the mean of its two sides.", "The remaining notes are on the crystal's structure and ground state.", "The crystal lies 7 meV per atom above another structure of this formula, one built by analogy with a form of PtSn₂, in space group Fm-3m."]}, "run_times": {"this_property": ["The learned potential PET-OMat, first guess at the structure, which DFT may not use (24 atoms): 9 s on 4 vCPUs (AMD EPYC).", "The learned potential PET-OMat, screening and relaxations of candidate slabs, 4 runs: from 52 s (at most 112 atoms, 1 face) to 5.7 min (at most 112 atoms, 12 faces) on 16 vCPUs (AMD EPYC), summing to 12 min.", "r²SCAN relaxation in a fixed cell, 6 runs (cell with vacuum): from 39 s (24 atoms, 36 k-points, 4 steps) to 5.4 min (96 atoms, 9 k-points, 9 steps) on 16 vCPUs (AMD EPYC), summing to 16 min.", "r²SCAN single point, 10 runs: from 35 s (24 atoms, 81 k-points, cell with vacuum) to 5.2 min (96 atoms, 25 k-points, cell with vacuum) on 16 vCPUs (AMD EPYC), summing to 25 min.", "Together these used 14 vCPU-hours.", "These runs were for 6 cuts of its faces together."]}}